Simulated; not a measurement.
{"material": "amorphous SiO₂/largely crystalline HfO₂ with an oxide layer of 75% Sc and 25% Mo", "family": "dipole layers between amorphous silica and largely crystalline hafnia", "design": {"dopant": "Sc", "codopant": "Mo", "share": 25}, "added_cations_1e14_per_cm2": {"Mo": 1.81, "Sc": 5.44}, "method": "Learned potentials made this structure. NEP89 quenched the two films, and PET-MAD relaxed them, and then, with every mass set to 25 u, melted the middle of the stack at 5000 K, held it at 3200 K for 4.5 ps, cooled it to 1400 K in 9 ps and then to 100 K, and relaxed it. r²SCAN at 500 eV (PAW, Γ point, dipole correction) then relaxed it for up to 12 steps, towards 0.12 eV/Å. Atoms tagged 0 stayed where the potentials put them, and those tagged 2 moved as one body. The undoped stacks' and crystalline oxides' values were calculated beforehand in the DFT code, with the same PAW files. A threshold shift is the vacuum step of a blank, which is the same stack with a layer of HfO₂, less this stack's.", "check_against_measurements": "This method missed its check: for six elements, differences between mean shifts were 0.32 V off, where 0.25 was allowed and predicting no change gives 0.44. That supports a large change's direction, and not its size. The other quantities are unchecked. No measured shift was compared for Mo. Measured with Sc alone, in other stacks: −0.05 V for a whole film of its oxide, with fixed charge taken out (Adachi et al., ECS Transactions 11(4), 157, 2007).", "limits": "There is no silicon channel, gate metal or fixed charge, and the layer was put at the interface by hand. The potentials have no explicit long-range electrostatics. PET-MAD's energies favour large dipoles more than r²SCAN's do, so it probably exaggerates differences between layers. The slab's free faces can set its gap. The melt's height is fixed by an assumed volume for each oxide, which the added thickness mostly repeats.", "note": "This is one small glass. Its step scatters from glass to glass by 0.6 to 1.2 V, depending on the layer, so only the mean of many is a prediction. A state's shares are as the DFT code divides it among the atoms, and another division would give other shares.", "zero_of_the_shifts": "The blank only adds HfO₂ to HfO₂, which should shift nothing, yet its vacuum step lies 0.26 ± 0.05 V from that of the stack with no layer, for an unknown cause. So the zero of these shifts is unsure by about that much, and those from the blank were mostly more negative than the measured ones. This layer's mean shift is negative from the blank and positive from the stack with no layer, so the calculation doesn't show which way it moves a threshold.", "threshold_shift_of_all_cells_V": {"mean": -0.052, "standard_error": 0.078, "cells": 125, "mean_from_the_stack_with_no_layer": 0.204}, "r2SCAN": {"vacuum_step_hafnia_less_silica_eV": -1.98, "slab_gap_eV": 1.993, "highest_filled_state_shares": {"O": 0.95, "Si": 0.03, "Hf": 0.0, "Sc": 0.02, "Mo": 0.0}, "lowest_empty_state_shares": {"O": 0.37, "Si": 0.02, "Hf": 0.01, "Sc": 0.02, "Mo": 0.59}, "threshold_shift_V": 0.431, "largest_force_left_eV_per_angstrom": 0.088, "dopants": {"Mo": {"effective_coordination_number": 4.44, "oxygen_bond_angstrom": 1.824, "share_of_its_oxygens_on_Si": 0.3, "share_of_its_oxygens_on_Hf": 0.2}, "Sc": {"effective_coordination_number": 4.56, "oxygen_bond_angstrom": 2.035, "share_of_its_oxygens_on_Si": 0.45, "share_of_its_oxygens_on_Hf": 0.41}}, "Si_O_Si_bridges": 42, "oxygens_on_one_Si": 12, "O_O_bonds": 0}, "structure_from_the_learned_potentials": {"cell_angstrom": [10.5, 10.5, 29.0], "elements": "O O Si O O O O O O O Si O O O Si Si O O Si Si O O Si Si O O Si O Si Si O Si Si Si Si Si O Si Si O Si O Si O O O O O Si O O O O O O Si O O O O O O O Si O O Si O O O O O Hf O O Hf O O O O O Hf Hf Hf O Hf O O O O Hf O O O Hf O O Hf Hf O O O O O O O Hf O O O Hf Hf Hf O O O O O O O O Hf O O O Hf Hf Hf O Hf O Hf O O Hf O O O O Hf Hf Hf O O O Sc Sc Sc Sc O O O O O O Mo O O O O Sc Sc Mo O O O O", "tags": "01011101001011010000100101111100011100000000010100001111011111011111100021121221221111222221221111221121121221112112212122112112122221121122122111111111111111111111111", "positions_angstrom": [[8.918, 8.432, 8.27], [3.499, 6.821, 14.183], [9.775, 1.052, 7.036], [7.517, 10.067, 10.425], [0.087, 3.15, 13.536], [5.36, 0.846, 10.955], [4.837, 8.443, 7.868], [0.835, 4.975, 11.547], [6.283, 1.078, 8.484], [0.777, 1.049, 6.449], [7.982, 8.787, 11.31], [5.702, 6.305, 5.44], [2.598, 6.671, 10.735], [5.041, 6.611, 9.876], [7.134, 6.383, 6.312], [7.74, 8.547, 14.343], [3.78, 4.45, 5.185], [2.109, 9.531, 5.324], [1.842, 8.138, 6.165], [5.511, 2.351, 7.838], [1.149, 9.116, 15.82], [2.535, 3.349, 7.138], [4.111, 5.93, 5.835], [8.014, 3.817, 10.345], [6.579, 3.515, 7.615], [9.05, 8.044, 15.156], [0.71, 0.635, 9.619], [5.252, 6.044, 12.498], [1.958, 10.46, 15.298], [10.186, 8.206, 9.409], [4.159, 5.885, 7.459], [8.142, 3.76, 7.337], [2.794, 3.078, 8.708], [1.552, 0.03, 12.347], [1.468, 5.684, 10.218], [10.219, 4.432, 12.584], [8.94, 2.442, 6.737], [2.239, 0.499, 6.022], [9.228, 8.556, 6.679], [8.087, 7.658, 5.91], [5.133, 6.892, 8.302], [8.111, 5.044, 6.312], [3.501, 2.99, 5.874], [4.367, 2.756, 8.907], [4.866, 2.257, 6.364], [3.01, 0.63, 11.961], [2.849, 6.98, 5.516], [6.788, 4.846, 10.64], [3.508, 9.333, 8.197], [3.264, 0.193, 7.303], [6.653, 6.576, 7.854], [2.259, 8.384, 7.734], [9.447, 8.349, 10.84], [1.443, 1.194, 16.275], [0.384, 6.697, 9.4], [4.165, 10.294, 11.172], [0.204, 7.961, 6.222], [2.154, 4.421, 9.399], [7.505, 2.279, 10.428], [7.074, 7.461, 11.213], [4.551, 8.956, 11.961], [0.736, 9.489, 9.358], [8.663, 4.085, 8.848], [6.703, 0.928, 10.074], [3.555, 9.81, 9.722], [9.003, 4.02, 11.59], [6.067, 6.222, 11.061], [1.883, 1.745, 9.232], [1.621, 8.939, 12.481], [9.102, 10.183, 6.427], [2.8, 1.732, 5.091], [9.939, 0.973, 8.656], [10.324, 8.051, 23.482], [1.609, 2.681, 19.967], [6.916, 0.057, 18.33], [6.824, 2.803, 23.484], [8.595, 2.687, 20.177], [1.577, 4.097, 23.856], [3.324, 1.328, 22.095], [5.065, 10.464, 20.163], [10.322, 9.303, 21.898], [3.324, 2.802, 23.482], [5.065, 1.217, 18.426], [10.268, 9.023, 19.795], [4.938, 6.814, 16.195], [10.381, 3.819, 19.802], [8.574, 1.658, 23.909], [3.324, 6.579, 22.097], [6.825, 6.578, 22.096], [8.572, 9.346, 23.856], [8.574, 5.466, 22.384], [8.595, 10.454, 20.276], [10.325, 6.581, 22.093], [1.573, 1.656, 23.907], [1.646, 1.298, 18.455], [10.358, 5.264, 18.414], [5.741, 1.47, 16.27], [8.61, 1.311, 18.74], [3.324, 8.052, 23.484], [5.074, 1.656, 23.908], [1.5, 7.918, 19.8], [10.297, 2.421, 18.219], [10.323, 1.329, 22.096], [3.369, 10.487, 18.235], [8.473, 5.219, 20.165], [5.074, 6.906, 23.908], [5.03, 6.547, 18.476], [6.823, 9.302, 21.9], [10.323, 4.053, 21.902], [6.823, 7.664, 18.218], [8.494, 6.436, 18.49], [6.809, 9.075, 19.756], [6.825, 8.051, 23.483], [4.996, 7.948, 19.935], [0.514, 0.687, 11.259], [5.07, 4.097, 23.857], [8.57, 4.098, 23.858], [10.209, 10.401, 18.261], [6.824, 1.329, 22.097], [1.62, 5.175, 20.236], [8.576, 6.906, 23.909], [5.074, 0.216, 22.383], [8.564, 7.926, 20.025], [3.355, 2.458, 18.169], [3.324, 4.052, 21.898], [3.358, 3.831, 19.754], [6.818, 3.854, 19.81], [1.573, 0.216, 22.381], [5.096, 5.221, 20.214], [5.074, 5.466, 22.384], [5.073, 9.346, 23.857], [8.572, 0.217, 22.383], [6.824, 4.051, 21.9], [6.733, 1.381, 13.648], [3.278, 9.119, 19.72], [1.572, 9.347, 23.854], [1.567, 10.466, 20.148], [7.118, 2.656, 18.1], [3.324, 9.301, 21.899], [10.324, 2.802, 23.484], [1.58, 6.382, 18.422], [1.573, 5.467, 22.384], [1.573, 6.906, 23.909], [6.785, 7.219, 14.251], [8.558, 5.528, 16.52], [9.861, 9.31, 16.545], [3.111, 7.663, 12.259], [10.3, 1.964, 14.994], [10.083, 6.282, 15.432], [8.058, 9.158, 12.9], [3.292, 7.788, 18.008], [10.014, 7.786, 17.947], [9.066, 0.397, 15.563], [5.153, 2.648, 19.888], [1.442, 6.492, 16.357], [7.13, 1.027, 15.232], [8.244, 2.635, 15.514], [6.618, 5.139, 18.18], [3.406, 9.806, 15.247], [6.911, 9.629, 15.231], [7.226, 4.07, 16.472], [2.961, 7.896, 15.94], [5.264, 6.241, 14.462], [9.902, 5.597, 13.673], [3.332, 5.259, 18.308], [1.212, 0.562, 13.915], [5.756, 4.636, 14.975]]}, "structure_after_r2SCAN": {"cell_angstrom": [10.5, 10.5, 29.0], "elements": "O O Si O O O O O O O Si O O O Si Si O O Si Si O O Si Si O O Si O Si Si O Si Si Si Si Si O Si Si O Si O Si O O O O O Si O O O O O O Si O O O O O O O Si O O Si O O O O O Hf O O Hf O O O O O Hf Hf Hf O Hf O O O O Hf O O O Hf O O Hf Hf O O O O O O O Hf O O O Hf Hf Hf O O O O O O O O Hf O O O Hf Hf Hf O Hf O Hf O O Hf O O O O Hf Hf Hf O O O Sc Sc Sc Sc O O O O O O Mo O O O O Sc Sc Mo O O O O", "tags": "01011101001011010000100101111100011100000000010100001111011111011111100021121221221111222221221111221121121221112112212122112112122221121122122111111111111111111111111", "positions_angstrom": [[8.918, 8.432, 8.27], [3.429, 7.035, 13.998], [9.775, 1.052, 7.036], [7.526, 10.053, 10.274], [0.141, 3.581, 13.577], [5.403, 0.875, 10.952], [4.837, 8.443, 7.868], [0.867, 5.186, 11.489], [6.283, 1.078, 8.484], [0.777, 1.049, 6.449], [8.004, 8.823, 11.207], [5.702, 6.305, 5.44], [2.596, 6.816, 10.5], [5.047, 6.624, 9.871], [7.134, 6.383, 6.312], [7.652, 8.828, 14.204], [3.78, 4.45, 5.185], [2.109, 9.531, 5.324], [1.842, 8.138, 6.165], [5.511, 2.351, 7.838], [1.168, 9.548, 15.715], [2.535, 3.349, 7.138], [4.111, 5.93, 5.835], [8.024, 3.825, 10.335], [6.579, 3.515, 7.615], [8.993, 8.382, 15.001], [0.719, 0.65, 9.58], [5.268, 6.134, 12.428], [1.968, 10.864, 15.132], [10.2, 8.228, 9.37], [4.159, 5.885, 7.459], [8.142, 3.76, 7.337], [2.794, 3.078, 8.708], [1.536, 0.176, 12.29], [1.481, 5.763, 10.093], [10.198, 4.714, 12.49], [8.94, 2.442, 6.737], [2.239, 0.499, 6.022], [9.228, 8.556, 6.679], [8.087, 7.658, 5.91], [5.133, 6.892, 8.302], [8.111, 5.044, 6.312], [3.501, 2.99, 5.874], [4.367, 2.756, 8.907], [4.866, 2.257, 6.364], [3.004, 0.733, 11.872], [2.849, 6.98, 5.516], [6.785, 4.839, 10.635], [3.508, 9.333, 8.197], [3.264, 0.193, 7.303], [6.653, 6.576, 7.854], [2.259, 8.384, 7.734], [9.489, 8.374, 10.816], [1.454, 1.629, 16.061], [0.355, 6.713, 9.28], [4.176, 10.365, 11.152], [0.204, 7.961, 6.222], [2.15, 4.428, 9.389], [7.55, 2.278, 10.435], [7.127, 7.474, 11.15], [4.531, 9.038, 11.978], [0.759, 9.505, 9.332], [8.663, 4.085, 8.848], [6.732, 0.942, 10.051], [3.565, 9.821, 9.724], [9.05, 4.087, 11.536], [6.109, 6.246, 11.01], [1.895, 1.75, 9.208], [1.603, 9.089, 12.498], [9.102, 10.183, 6.427], [2.8, 1.732, 5.091], [9.939, 0.973, 8.656], [10.263, 8.534, 23.176], [1.531, 3.163, 19.673], [6.873, 0.507, 18.025], [6.762, 3.286, 23.178], [8.545, 3.15, 19.857], [1.515, 4.58, 23.55], [3.262, 1.811, 21.789], [5.014, 10.941, 19.861], [10.261, 9.786, 21.592], [3.262, 3.285, 23.176], [4.999, 1.69, 18.131], [10.205, 9.484, 19.516], [4.86, 7.236, 16.003], [10.314, 4.282, 19.492], [8.513, 2.14, 23.603], [3.262, 7.062, 21.791], [6.764, 7.061, 21.79], [8.511, 9.829, 23.55], [8.513, 5.949, 22.078], [8.537, 10.931, 19.975], [10.263, 7.064, 21.787], [1.511, 2.138, 23.601], [1.592, 1.757, 18.198], [10.308, 5.716, 18.116], [5.643, 1.854, 16.004], [8.551, 1.766, 18.427], [3.263, 8.535, 23.178], [5.012, 2.139, 23.602], [1.444, 8.397, 19.542], [10.234, 2.889, 17.867], [10.262, 1.812, 21.79], [3.306, 10.955, 17.95], [8.416, 5.685, 19.871], [5.013, 7.389, 23.602], [4.973, 7.013, 18.183], [6.762, 9.784, 21.594], [10.262, 4.536, 21.596], [6.779, 8.126, 17.93], [8.431, 6.89, 18.209], [6.753, 9.542, 19.452], [6.764, 8.534, 23.177], [4.942, 8.429, 19.635], [0.48, 0.756, 11.196], [5.008, 4.58, 23.551], [8.509, 4.581, 23.552], [10.162, 10.858, 17.985], [6.763, 1.812, 21.791], [1.559, 5.654, 19.938], [8.515, 7.388, 23.603], [5.012, 0.699, 22.078], [8.497, 8.393, 19.751], [3.291, 2.926, 17.896], [3.262, 4.535, 21.592], [3.296, 4.31, 19.453], [6.748, 4.316, 19.518], [1.511, 0.699, 22.075], [5.033, 5.693, 19.919], [5.012, 5.949, 22.078], [5.012, 9.829, 23.551], [8.511, 0.7, 22.077], [6.762, 4.534, 21.594], [6.73, 1.681, 13.416], [3.22, 9.584, 19.425], [1.51, 9.83, 23.548], [1.509, 10.944, 19.867], [7.026, 3.094, 17.831], [3.263, 9.784, 21.593], [10.263, 3.285, 23.178], [1.515, 6.864, 18.152], [1.512, 5.95, 22.078], [1.511, 7.389, 23.603], [6.72, 7.484, 14.139], [8.518, 5.917, 16.275], [9.838, 9.696, 16.308], [3.032, 7.787, 12.074], [10.253, 2.335, 14.936], [10.046, 6.616, 15.184], [8.0, 9.351, 12.74], [3.212, 8.253, 17.743], [9.984, 8.222, 17.726], [8.997, 0.755, 15.368], [5.088, 3.124, 19.596], [1.383, 6.924, 16.086], [7.064, 1.367, 15.018], [8.173, 2.98, 15.308], [6.562, 5.597, 17.9], [3.406, 10.203, 15.024], [6.848, 9.965, 15.035], [7.185, 4.466, 16.227], [2.928, 8.285, 15.669], [5.184, 6.511, 14.308], [9.748, 5.966, 13.417], [3.27, 5.726, 18.015], [1.157, 0.86, 13.765], [5.61, 4.922, 14.92]]}, "run_times": ["melt and quench of 2 cells with the learned potential PET-MAD, 64 runs (167 atoms): 2,486 to 5,265 s each on 4 vCPUs (AMD EPYC, Intel Xeon).", "r²SCAN relaxation, 127 runs (167 atoms): 100 to 968 s each on 16 vCPUs (AMD EPYC, Intel Xeon).", "HSE06 single point, 4 runs (167 atoms): 435 to 449 s each on 16 vCPUs (AMD EPYC)."]}